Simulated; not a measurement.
{"compound": "Ta(C5Me5)2H3", "formula": "C20H33Ta", "g_per_mol": 454.4, "ligands_with_charges_guessed_from_their_bond_lengths": {"C5Me5": "Cc1c(C)c(C)[c-](C)c1C, bound by 5 C", "H": "[H-], bound by 1 H"}, "crystal": "The start is a measured structure (at 203 K, Shin and Parkin, 1999, doi:10.1039/a900895k; COD 7110476). As it's used here, it's in P2_1/c and is made of molecules, with 8 C20H33Ta in a primitive cell.", "method": "Plane-wave PAW DFT in VASP 6.6.1, at 520 eV, without spin–orbit coupling. rev-vdW-DF2 relaxed the crystal, with its cell and in its starting symmetry unless a mode at Γ proved clearly unstable, and the free molecule. r²SCAN-D4, r²SCAN+rVV10 and, in all but the dearest crystals, PBE0-D4 are single points on those structures. The compound is taken to stay this crystal and to evaporate whole: melting, other crystal forms, the loss of a ligand and decomposition weren't calculated, so a value doesn't show that it can be sublimed. Each molecule is in a cube that keeps it over 9 Å from its images, with a dipole correction. The crystal's k-mesh is 2×1×1 for its energies, in a primitive cell of 12.9×15.9×18.9 Å, and repeats over at least 10.5 Å for its relaxation. PBE0's exact exchange is cut off at 7 Å in both phases. No larger or smaller molecule was tried in the vapour. Its vibrations weren't calculated, so it has no vapour pressure, and the crystal's stability is untested.", "known_errors": ["In a check against measurements, rev-vdW-DF2 met our marks for enthalpies and temperatures, but missed our mark for changes between like compounds. They're mostly halides, carbonyls, cyclopentadienyls and β-diketonates, with no amide or alkoxide. Some vibrations, single points and gases' shapes were redone after its first scores.", "On 69 measured crystals the enthalpy's mean error was 13% in rev-vdW-DF2, 13% in r²SCAN-D4, 19% in r²SCAN+rVV10 and 11% in PBE0-D4, with biases of +8%, +3%, +17% and +3%. Part of that is the measurements', as two of one compound differ by 13% on average, in the 39 that have several. In rev-vdW-DF2 the change between 92 like pairs was off by 14 kJ/mol (81% of its mean size), with the right sign in 40 of the 53 changes of 10 kJ/mol or more.", "On 29, the kelvins at which a measured pressure is reached were off by 8%, 12%, 8% and 12%, in that order of methods, and the pressures by a mean 1.0, 1.6, 1.0 and 1.7 powers of ten. For the 16 metal-organics, hypothetical packings included, log10 of the calculated pressure over the measured one averaged +1.2, +1.9, +0.1 and +2.4, and 9 M(acac)3's entropies of sublimation were 12 to 20% too high, which r²SCAN+rVV10's high enthalpies offset.", "Hypothetical packings were off by 24% in 25 enthalpies and 15% in 6 temperatures, in rev-vdW-DF2. The worst temperature, ZrBr4's, was off by -44%.", "A second DFT program, our DFT code, repeated 44 early crystals' static energies on the same structures. It differed by a mean 1.5% in r²SCAN+rVV10, but was always lower in rev-vdW-DF2: by 4 to 7% for compounds with carbon, and by up to 18% for halides.", "In small crystals, 680 eV (six tested) or finer grids (five) moved the static energies by 0.6% at most. Another 3 Å on the least vacuum and the mesh's least repeat (eleven) moved them by up to 0.3%, or 2% in SbI3. A larger cell for the vibrations moved six crystals' entropies by up to 1.6%, and their lowest optical modes by up to 7%, but in 39 whose first cell had forces of over 0.04 eV/Å it moved the entropy by up to 6%, and in 17 of those a low mode by 10 to 58%. ", "For a random 30 early molecules of over 35 atoms, a longer search of the gas's shapes, from another seed, gained at most 0.6 kJ/mol (0.3% of the static energy). "], "spin": {"net_unpaired_electrons": "0", "about": "No other spin of the crystal's own molecule was calculated."}, "sublimation": [{"change": "Ta(C5Me5)2H3, crystal → Ta(C5Me5)2H3, gas", "static_energy_kJ_per_mol": {"rev-vdW-DF2": 123.3, "r²SCAN-D4": 103.7, "r²SCAN+rVV10": 124.9, "PBE0-D4": 98.8, "range": "26.1 kJ/mol, 23% of their mean size"}, "enthalpy_at_298_K_kJ_per_mol_guessed_as_2RT_less": {"rev-vdW-DF2": 118.3, "r²SCAN-D4": 98.7, "r²SCAN+rVV10": 119.9, "PBE0-D4": 93.9, "range": "26.0 kJ/mol, 24% of their mean size"}}], "parts_of_the_first_static_energy_kJ_per_mol": {"parting_the_rigid_molecules_in_rev-vdW-DF2": 128.0, "their_relaxing_in_the_gas_in_rev-vdW-DF2": -4.7, "the_D4_term_of_r²SCAN-D4": 73.4, "the_D4_term_of_PBE0-D4": 116.1}, "in_rev-vdW-DF2": {"mean_bonds_Å": {"measured": {"Ta–C": 2.413}, "relaxed_crystal": {"Ta–C": 2.417}, "gas": {"Ta–C": 2.412}}, "crystal": {"density_g_per_cm3": 1.66, "short_contacts_between_molecules_Å": {"C···H": 2.61, "H···H": 2.09, "C···C": 3.44}, "space_group": "P2_1/c", "hall_symbol": "-P 2ybc", "cell_Å_and_degrees": [12.921, 18.868, 16.675, 90.0, 116.575, 90.0], "fractional_sites": "Ta 0.8989 0.8624 0.1538; Ta 0.4318 0.6215 0.1311; C 0.1333 0.9296 0.1265; C 0.1957 0.8526 0.3157; C 0.9646 0.8280 0.9730; C 0.0511 0.7122 0.2763; C 0.9009 0.6970 0.0640; C 0.7150 0.8590 0.2615; C 0.9757 0.9010 0.3778; C 0.6213 0.9346 0.0737; C 0.0396 0.0196 0.2667; C 0.8243 0.0358 0.0765; C 0.0774 0.8645 0.1410; C 0.1032 0.8313 0.2255; C 0.0000 0.8192 0.0710; C 0.0385 0.7669 0.2075; C 0.9736 0.7596 0.1117; C 0.7862 0.9026 0.2299; C 0.9041 0.9230 0.2824; C 0.7437 0.9378 0.1455; C 0.9332 0.9741 0.2317; C 0.8346 0.9829 0.1467; C 0.3521 0.7829 0.0114; C 0.5770 0.7037 0.0223; C 0.3600 0.7794 0.2026; C 0.7280 0.6548 0.2236; C 0.6023 0.7102 0.3387; C 0.2553 0.4778 0.0170; C 0.1643 0.5814 0.1274; C 0.5169 0.4425 0.1428; C 0.3669 0.6068 0.3157; C 0.5932 0.5229 0.3268; C 0.4412 0.7446 0.0910; C 0.5418 0.7097 0.0961; C 0.4455 0.7434 0.1785; C 0.6098 0.6871 0.1873; C 0.5517 0.7098 0.2384; C 0.3270 0.5122 0.1057; C 0.2860 0.5577 0.1546; C 0.4459 0.4958 0.1628; C 0.3798 0.5701 0.2409; C 0.4792 0.5322 0.2459; H 0.1997 0.9151 0.1047; H 0.1763 0.9610 0.1882; H 0.0703 0.9642 0.0741; H 0.2777 0.8257 0.3289; H 0.1757 0.8380 0.3711; H 0.2147 0.9096 0.3211; H 0.8814 0.8019 0.9317; H 0.9558 0.8843 0.9534; H 0.0304 0.8041 0.9558; H 0.0701 0.7366 0.3413; H 0.1234 0.6757 0.2873; H 0.9723 0.6802 0.2556; H 0.8566 0.6748 0.1014; H 0.9542 0.6546 0.0555; H 0.8335 0.7116 0.9970; H 0.6728 0.8941 0.2914; H 0.7685 0.8204 0.3129; H 0.6470 0.8295 0.2063; H 0.0685 0.9098 0.3999; H 0.9638 0.8444 0.3879; H 0.9504 0.9314 0.4230; H 0.6154 0.9493 0.0080; H 0.5656 0.9715 0.0887; H 0.5852 0.8809 0.0679; H 0.0277 0.0657 0.3026; H 0.0572 0.0405 0.2124; H 0.1172 0.9916 0.3147; H 0.8015 0.0889 0.0917; H 0.7574 0.0199 0.0100; H 0.9061 0.0413 0.0716; H 0.8386 0.8931 0.0421; H 0.7725 0.8196 0.0744; H 0.8439 0.7925 0.1932; H 0.2673 0.7829 0.0122; H 0.3407 0.7586 0.9480; H 0.3784 0.8387 0.0112; H 0.6338 0.7486 0.0254; H 0.5010 0.7036 0.9561; H 0.6251 0.6544 0.0278; H 0.3743 0.7652 0.2707; H 0.2699 0.7655 0.1560; H 0.3678 0.8377 0.2011; H 0.7350 0.6186 0.1744; H 0.7495 0.6245 0.2855; H 0.7939 0.6969 0.2391; H 0.6689 0.6692 0.3704; H 0.5369 0.7037 0.3631; H 0.6445 0.7619 0.3644; H 0.2264 0.4246 0.0266; H 0.3046 0.4714 0.9780; H 0.1776 0.5091 0.9765; H 0.1132 0.5814 0.0542; H 0.1616 0.6355 0.1512; H 0.1219 0.5458 0.1564; H 0.6101 0.4514 0.1844; H 0.5009 0.4439 0.0722; H 0.4967 0.3883 0.1572; H 0.4501 0.6135 0.3756; H 0.3261 0.6594 0.2960; H 0.3105 0.5749 0.3355; H 0.6092 0.5642 0.3774; H 0.6659 0.5238 0.3094; H 0.5962 0.4711 0.3589; H 0.5220 0.5761 0.0945; H 0.3771 0.6059 0.0141; H 0.2915 0.6538 0.0612"}, "gas": {"Ta(C5Me5)2H3": {"search": "The learned potential OrbMol-v2 relaxed 24 shaken starts, with any groups turned, and no other isomer tried. DFT relaxed the shape that it has in the crystal's start, and the potential's lowest. They ended within 0.3 kJ/mol. One ring was then turned halfway to its next atom and it was relaxed again, which gained under 0.3 kJ/mol, if anything.", "ligand_atoms_at_bonding_distance": "Ta has 10 C and 3 H", "dipole_D": 2.57, "structure_Å": "Ta -0.230 -0.096 -0.213; C 0.845 2.411 2.060; C 2.595 1.969 -0.602; C -2.211 2.435 1.223; C 0.603 1.849 -3.050; C -2.378 2.040 -1.930; C 2.145 -2.462 -1.285; C 2.858 -0.869 1.360; C -0.890 -3.401 -1.089; C 0.226 -0.794 3.208; C -2.028 -2.442 1.733; C 0.316 2.074 0.699; C 1.102 1.895 -0.493; C -1.061 2.100 0.323; C 0.206 1.840 -1.606; C -1.131 1.939 -1.106; C 1.171 -2.055 -0.221; C 1.486 -1.324 0.965; C -0.197 -2.492 -0.120; C 0.315 -1.305 1.801; C -0.711 -2.050 1.140; H 0.975 3.504 2.155; H 1.826 1.954 2.254; H 0.161 2.096 2.859; H 2.908 2.965 -0.962; H 2.993 1.228 -1.313; H 3.087 1.804 0.366; H -3.149 2.003 0.849; H -2.056 2.053 2.243; H -2.343 3.530 1.294; H 1.577 1.364 -3.205; H 0.679 2.888 -3.418; H -0.133 1.322 -3.673; H -2.268 1.513 -2.887; H -2.620 3.097 -2.147; H -3.237 1.596 -1.408; H 2.661 -3.397 -1.000; H 2.916 -1.695 -1.449; H 1.639 -2.632 -2.245; H 2.833 -0.014 2.050; H 3.466 -0.586 0.490; H 3.391 -1.687 1.878; H -1.981 -3.282 -1.037; H -0.650 -4.458 -0.874; H -0.585 -3.188 -2.123; H 0.304 -1.628 3.928; H -0.732 -0.287 3.402; H 1.034 -0.088 3.441; H -1.938 -3.412 2.255; H -2.803 -2.545 0.961; H -2.381 -1.699 2.462; H -1.888 -0.166 0.364; H -1.472 -0.613 -1.360; H 0.288 -0.500 -1.842"}}}, "run_times": ["r²SCAN single point on a molecule, to choose its spin, in VASP (54 atoms): 85 s on 16 vCPUs (Intel Xeon).", "rev-vdW-DF2 relaxation of a crystal and its cell in VASP (432 atoms): 8,440 s on 32 vCPUs (Intel Xeon).", "single points on a crystal, up to r²SCAN+rVV10, in VASP (432 atoms): 2,103 s on 32 vCPUs (Intel Xeon).", "single points on a crystal, up to PBE0, in VASP (432 atoms): 7,499 s on 32 vCPUs (AMD EPYC).", "rev-vdW-DF2 single point on a molecule in its crystal's shape, in VASP, 2 runs (54 atoms): 142 to 181 s each on 16 vCPUs (AMD EPYC).", "a search of a molecule's shapes, with the learned potential OrbMol-v2 (54 atoms): 289 s on 8 vCPUs (AMD EPYC).", "rev-vdW-DF2 relaxation of a molecule in VASP, 3 runs (54 atoms): 1,619 to 1,730 s each on 16 vCPUs (AMD EPYC, Intel Xeon).", "single points on a molecule, up to r²SCAN+rVV10, in VASP (54 atoms): 475 s on 16 vCPUs (AMD EPYC).", "single points on a molecule, up to PBE0, in VASP (54 atoms): 449 s on 16 vCPUs (Intel Xeon)."]}